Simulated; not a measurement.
{"formula": "RbSnS4", "space_group": "P2_1/c", "property": "band gap under pressure", "method": {"name": "r²SCAN+rVV10, from cells of slightly less and more volume with the shape and atoms relaxed, at 0 K", "program": "dft", "known_error": "In our tests of r²SCAN on nine mostly stiff crystals without moments, the gap's dE/d ln V was on average 1.0 eV from the measured one and its dE/dP 7 meV per GPa, though a soft crystal's error per GPa can be many times that."}, "notes": ["The slopes leave out spin–orbit coupling, which can change them.", "The remaining notes are on the crystal's structure and ground state.", "The gap in r²SCAN+rVV10 is typically 20 to 30% too narrow, by our tests."], "caution": "Some of these results are doubtful; see the notes after them.", "values": {"gap_slope_with_pressure_meV_per_GPa": -8.9, "gap_slope_with_log_volume_eV": 0.18, "least_direct_gap_slope_with_log_volume_eV": 0.14, "hydrostatic_bulk_modulus_GPa": 20.1}, "structure": {"cell": {"a": 9.762, "b": 10.014, "c": 14.787, "beta": 111.85}, "sites": [["Rb", "4e", 0.122, 0.2256, 0.0922], ["Rb", "4e", 0.353, 0.6319, 0.2044], ["Sn", "4e", 0.3098, 0.0002, 0.4046], ["Sn", "4e", 0.4892, 0.6747, 0.514], ["S", "4e", 0.0055, 0.6415, 0.6948], ["S", "4e", 0.0342, 0.6568, 0.2293], ["S", "4e", 0.048, 0.057, 0.4006], ["S", "4e", 0.2119, 0.567, 0.7216], ["S", "4e", 0.2471, 0.7252, 0.9614], ["S", "4e", 0.3445, 0.2298, 0.3357], ["S", "4e", 0.4133, 0.0364, 0.0812], ["S", "4e", 0.4368, 0.1028, 0.5752]], "relaxed_in": "r²SCAN+rVV10", "starting_structure": "a calculated one from the Materials Project"}, "ground_state": {"method": "r²SCAN+rVV10", "program": "dft", "energy_above_hull_meV_per_atom": 0, "band_gap_eV": 1.75, "band_gap_with_spin_orbit_eV": 1.75, "magnetic_order": "none"}, "notes_on_the_results": {"notes": ["With 2% less and more volume (steps of 0.02 in ln V), and the shape and atoms relaxed, the pressure changes by +0.42 and −0.38 GPa, which is a bulk modulus of 20.1 GPa. Each 1% of volume changes a by 0.28%, b by 0.09% and c by 0.67%, and the angles too.", "The r²SCAN+rVV10 gap changes by −5 meV when squeezed and by +2 meV when stretched, so dE/d ln V is 0.18 eV and dE/dP is −8.9 meV per GPa. The two sides differ, so that slope is rough.", "The least direct gap changes by −3 meV when squeezed and by +2 meV when stretched, so its dE/d ln V is 0.14 eV and its dE/dP is −6.8 meV per GPa.", "A slope of under 1 eV in the volume is within the method's error, so even its sign is unsure."]}, "run_times": {"this_property": ["r²SCAN+rVV10 relaxation in a fixed cell, 7 runs (48 atoms, 36 k-points): from 43 s (4 steps) to 2.3 min (7 steps) on 16 vCPUs (Intel Xeon), summing to 11 min.", "r²SCAN+rVV10 single point with band energies, 3 runs (48 atoms, 12 k-points, bands at 36 k-points): 27 to 51 s each on 16 vCPUs (Intel Xeon), summing to 1.9 min.", "Together these used 3.3 vCPU-hours."]}}